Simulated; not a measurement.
{"formula": "YSF", "space_group": "P6_3/mmc", "property": "Seebeck coefficient against doping and temperature", "of": {"carriers": "holes"}, "method": {"name": "Boltzmann equation at a constant relaxation time, on HSE06's bands with spin–orbit coupling, as our own script fitted them to its levels and r²SCAN's", "program": "The DFT code and BoltzTraP2 26.3.1", "known_error": "In our only tests with gaps over 1 eV in r²SCAN, on three oxides and TiCoSb, whose gaps reach 2.2 eV, it fell short of all 14 measured coefficients, typically by a third. Our checks add no k-points between the lines that a note describes, so a value can occasionally be off by several times what they show, above all where many bands cross near an edge, as in a supercell."}, "notes": ["Each mass is that of one parabolic band with as many holes and the same conductivity or Seebeck coefficient.", "The values without an axis are for grains of all orientations side by side.", "While one sign of carrier conducts, the coefficient depends on how the relaxation time changes with energy, and not on its length. The second set of values has scattering in proportion to the density of states, which in doped crystals missed measurements by more, nearly always falling short, and sometimes had the wrong sign.", "The highest power factor is sought among the dopings of 10¹⁷ to 10²¹ per cm³ that give the coefficient the carriers' own sign, and leave the Fermi level within 0.5 eV of the gap.", "Doping only moves the Fermi level in the static crystal's bands, which is crude at 10²¹ per cm³. Phonon drag and polarons are left out, and whether the crystal can be so doped or so heated isn't calculated.", "The remaining notes are on the crystal's structure and ground state.", "A real form can lie above another if it is made at high pressure or temperature. DFT can also misrank two forms, as r²SCAN puts rutile above anatase, and hcp Co above bcc.", "The gap in r²SCAN is typically 20 to 30% too narrow, by our tests."], "caution": "The crystal's structure or ground state is in some doubt; see the notes after the results.", "structure": {"cell": {"a": 4.039, "c": 16.784}, "sites": [["Y", "2a", 0, 0, 0], ["Y", "2c", "1/3", "2/3", 0.25], ["S", "4f", "1/3", "2/3", 0.0861], ["F", "2b", 0, 0, 0.25], ["F", "2d", "1/3", "2/3", 0.75]], "relaxed_in": "r²SCAN", "starting_structure": "a measured one from the Crystallography Open Database"}, "values": {"net_doping_per_cm3": [1e+18, 1e+19, 1e+20, 1e+21], "seebeck_coefficient_microvolt_per_K": {"300 K": [498, 306, 156, 45], "600 K": [629, 432, 246, 84], "900 K": [689, 491, 297, 122]}, "seebeck_coefficient_with_scattering_by_density_of_states_microvolt_per_K": {"300 K": [412, 220, 73, 27], "600 K": [535, 339, 164, 48], "900 K": [607, 410, 222, 68]}, "seebeck_coefficient_by_axis_microvolt_per_K": {"a": {"300 K": [500, 309, 160, 46], "600 K": [633, 436, 250, 83], "900 K": [690, 492, 297, 116]}, "c": {"300 K": [null, null, null, null], "600 K": [null, null, null, null], "900 K": [null, null, null, null]}}, "conductivity_over_relaxation_time_1e18_per_ohm_m_s": {"300 K": [0.031, 0.3, 2.7, 24], "600 K": [0.027, 0.27, 2.6, 23], "900 K": [0.024, 0.24, 2.4, 21]}, "conductivity_over_relaxation_time_by_axis_1e18_per_ohm_m_s": {"a": {"300 K": [0.041, 0.4, 3.6, 35], "600 K": [0.036, 0.36, 3.5, 32], "900 K": [0.033, 0.33, 3.3, 29]}, "c": {"300 K": [null, null, null, null], "600 K": [null, null, null, null], "900 K": [null, null, null, null]}}, "fermi_level_below_the_valence_band_top_eV": {"300 K": [-0.08, -0.02, 0.06, 0.24], "600 K": [-0.23, -0.11, 0.02, 0.23], "900 K": [-0.41, -0.23, -0.04, 0.2]}, "conductivity_mass_in_electron_masses": {"300 K": [0.91, 0.93, 1.0, 1.2], "600 K": [1.1, 1.1, 1.1, 1.2], "900 K": [1.2, 1.2, 1.2, 1.4]}, "seebeck_mass_in_electron_masses": {"300 K": [1.0, 1.1, 1.4, 1.5], "600 K": [1.4, 1.4, 1.5, 1.5], "900 K": [1.5, 1.5, 1.5, 1.5]}, "highest_power_factor_over_relaxation_time_1e10_W_per_m_K2_s": {"300 K": 8.7, "600 K": 21, "900 K": 33}, "doping_at_that_power_factor_per_cm3": {"300 K": 3e+20, "600 K": 4e+20, "900 K": 6e+20}, "seebeck_coefficient_at_that_power_factor_microvolt_per_K": {"300 K": 101, "600 K": 146, "900 K": 159}, "gap_of_these_bands_eV": 3.53}, "ground_state": {"method": "r²SCAN", "program": "dft", "energy_above_hull_meV_per_atom": 40, "magnetic_order": "none"}, "notes_on_the_results": {"notes": ["The bands are r²SCAN's, corrected by a fit to HSE06's own levels at 45 k-points. Near the edges the fit misses a point that is left out of it by about 1 meV, on average.", "The bands have a gap of 3.53 eV, against a gap of 2.94 eV in r²SCAN with spin–orbit coupling.", "The sums count the calculated bands' states within 1.2 eV of the band edges, with BoltzTraP2's limit on the Fermi function's argument (fd._FD_XMAX) set to 60. For the second set, our script finds the mean squared velocity at each energy in bins of 0.005 meV, on up to eight randomly shifted k-meshes.", "BoltzTraP2 interpolated the bands from 130 k-points that symmetry leaves distinct, and misses further points near the edges by about 4 meV. The crystal's lattice planes lie up to 16.8 Å apart, so each k-point near a band edge was put on a line of 12 across the zone, at right angles to those planes. As a check, the sums were repeated with lines of half as many, and with a Fourier series that is smoother from one line to the next, each time with other random shifts. That changes the given tables of Seebeck coefficients and conductivities by 3% or less, with a coefficient's size taken as at least 86 μV/K and at most 500. Any that it changes by over 5%, or doesn't give, is null, as is an axis's coefficient wherever its conductivity is. So is any mass or power factor that rests on one, or itself changes by over 10%, or whose best doping isn't settled.", "The remaining notes are on the crystal's structure and ground state.", "The crystal lies 40 meV per atom above another structure of this formula, one from the Materials Project in space group P4/nmm."]}, "run_times": {"this_property": ["r²SCAN+SOC single point with band energies, 3 runs (12 atoms, 72 k-points): from 7 s (bands at 4 k-points) to 19 s (bands at 71 k-points) on 16 vCPUs (AMD EPYC), summing to 37 s.", "Gaussian-process model of a hybrid's correction to the bands, 3 runs: 1 to 2 s each on 4 vCPUs (Intel Xeon), summing to 5 s.", "HSE06+SOC single point with band energies, 2 runs (12 atoms, 16 k-points, light settings): 2.1 min (bands at 18 k-points) and 2.3 min (bands at 23 k-points) on 16 vCPUs (AMD EPYC).", "r²SCAN+SOC single point with band energies (12 atoms, 72 k-points, bands at 81 k-points): 25 s on 16 vCPUs (Intel Xeon).", "BoltzTraP2, band interpolation and Boltzmann transport, 3 runs (12 atoms, 11 bands): from 17 s (76 irreducible k-points) to 21 s (130 irreducible k-points) on 4 vCPUs (AMD EPYC), summing to 57 s.", "Together these used 91 vCPU-minutes."]}}